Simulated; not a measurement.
{"formula": "LaRhAg", "space_group": "Cmcm", "property": "Bader charges", "method": {"name": "r²SCAN, with Bader's analysis of the density", "program": "our DFT code", "known_error": "In our tests on over 100 crystals, our DFT code's and VASP's mean charges of an element differed by 0.01 e in the median, and by about 0.3 e at most, in perchlorates, where our DFT code's match a calculation with all the electrons."}, "notes": ["A Bader charge is not an oxidation state: in a salt it's usually smaller, and in an alloy it also counts how the atoms share the space.", "Our own script averages the atoms' charges, and gives any maximum of the density on a bond between two like atoms of a non-metal or metalloid to those atoms.", "Electrons between the atoms, as in an electride, count as an atom's unless the density has a maximum there."], "structure": {"cell": {"a": 3.845, "b": 17.744, "c": 3.929}, "sites": [["La", "4c", 0, 0.099, 0.25], ["Rh", "4c", 0, 0.4462, 0.25], ["Ag", "4c", 0, 0.2842, 0.25]], "relaxed_in": "r²SCAN", "starting_structure": "a calculated one from the Alexandria database"}, "values": {"mean_charges_e": {"La": 1.4, "Rh": -1.0, "Ag": -0.39}, "mean_basin_volumes_Å3": {"La": 21.2, "Rh": 21.7, "Ag": 24.1}}, "ground_state": {"method": "r²SCAN", "program": "our DFT code", "energy_above_hull_meV_per_atom": 57, "magnetic_order": "none"}, "run_times": {"this_property": ["Our DFT code, r²SCAN single point with Bader charges (6 atoms, 720 k-points): 28 s on 4 vCPUs (AMD EPYC)."]}}